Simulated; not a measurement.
{"property": "adsorption energy", "adsorbate": "SiH3(NSi2H6)", "adsorbate_name": "trisilylamine", "adsorbate_formula": "H9NSi3", "surface": "a free monolayer of MoS₂", "series": ["Adsorption of the monoaminosilanes on a free monolayer of MoS₂, changing the amino group", "Adsorption of SiH3(NSi2H6) on layered materials, changing the material"], "definition": "The energy of the slab with one adsorbate, less those of the relaxed clean slab and the free adsorbate, so that a negative one means binding. It has no zero-point, thermal or spin–orbit term.", "method": "Plane-wave PAW DFT, with a dipole correction and Gaussian smearing of 0.01 eV, extrapolated to none. r²SCAN+rVV10 relaxed the slabs at a cutoff of 570 eV with a shifted 2×2 mesh. rev-vdW-DF2, RPBE-D3, HSE06-D3 and ωB97M-V are self-consistent single points on those structures, at 510 eV (570 for ωB97M-V). D3 is the dftd3 library's, with zero damping for RPBE and Becke–Johnson damping for HSE06. The free adsorbate is in a box, at Γ, relaxed from a conformer that the learned potential OrbMol chose. The DFT code's cutoffs are the middle of a smooth edge, and its single points have its search for lower electronic states. The slab's runs have no spin, and that with the adsorbate was tested for a magnetic state.", "slab": "The sheet has the bulk crystal's lattice, and one atom is held so that it can't drift. Its cell has 32 S and 16 Mo, and one adsorbate on one side, which is 0.72 per nm².", "search": "The learned potential PET-MAD with D3 and another learned potential proposed poses from 240 starts and 48 further moves. DFT took a few steps in 10 trials, and went on to relax 4. The search was for the whole molecule, and didn't look for its reactions, whose products may lie much lower. Starts were put in contact, so a barrier may lie between the gas and a structure here.", "known_errors": "Against 9 measured energies of hydrocarbons, N₂ and CO on graphite or graphene, r²SCAN+rVV10 passed our check. It missed them by 0.01 eV on average (3% of their mean), and changes between like cases by 0.02 eV (7%). The other methods' errors in the energies were 6% in rev-vdW-DF2 and 6% in RPBE-D3. None of those adsorbates had Si, so this case counts as unchecked. In 76 adsorptions of molecules on silicon and, less often, its oxide and nitride, mostly weak ones, the mean differences from our values corrected to CCSD(T) were 8% (0.05 eV) for r²SCAN+rVV10, 10% for rev-vdW-DF2, 12% for ωB97M-V, 15% for RPBE-D3 and 17% for HSE06-D3. In 70 random cases, two searches that were at least as thorough as this one differed by over 0.05 eV in five (by up to 1.2 eV, or about 50%), and in a sixth only one of them found a minimum with the molecule whole. So a lower structure is missed in a few per cent or more. In 25 cases, 1.3 to 2 times the area moved the energy by 0.02 eV on average (1%), and 0.19 at most. In 27 cases on nine crystalline faces, a slab half as thick again moved it by 0.01 eV on average (1%) and 0.08 at most, but on rutile TiO₂(110) the thickness moved it by up to 0.3 eV (12%).", "adsorption_energy_eV": {"r²SCAN+rVV10": -0.45, "rev-vdW-DF2": -0.48, "RPBE-D3": -0.58, "HSE06-D3": -0.8, "ωB97M-V": -0.61}, "agreement": "The 5 functionals agree on the sign. They span 0.35 eV, or 78% of r²SCAN+rVV10's value.", "in_r²SCAN+rVV10": {"geometry": {"about": "A bond here is a distance within 0.4 Å of the sum of two covalent radii, or 0.3 Å with H.", "binding": "No atom of it is within bonding distance of the surface, and it has no ordinary hydrogen bond.", "pair_that_comes_nearest_to_a_bond_ang": {"adsorbate Si to surface S": 3.91}, "height_of_its_lowest_N_over_the_outermost_S_ang": 3.33, "largest_move_in_the_slab_but_for_H_ang": {"Mo": 0.01}, "shortest_distance_to_its_periodic_images_ang": 7.53}, "parts_of_the_energy_eV": {"straining_the_slab": 0.0, "straining_the_adsorbate": 0.05, "joining_the_two_in_those_shapes": -0.5}, "rVV10's_term_within_the_whole_eV": -0.38, "bader_charges_e": {"net_on_the_adsorbate's_atoms": 0.01}, "dipole_of_the_free_adsorbate_debye": 0.01, "shift_of_the_vacuum_level_on_adsorption_eV": -0.02, "structure": {"about": "In Å, from the slab's nearest atom, with z along the outward normal.", "cell_ang": [[12.693, 0.0, 0.0], [-6.346, 10.992, 0.0], [0.0, 0.0, 24.0]], "adsorbate": ["Si 1.57 -0.82 3.48", "H 1.56 -1.25 4.91", "H 2.79 -1.36 2.84", "H 0.35 -1.36 2.83", "Si 3.07 1.78 3.48", "N 1.57 0.92 3.33", "Si 0.07 1.78 3.48", "H 2.93 3.11 2.84", "H 3.45 2.00 4.91", "H 4.15 1.00 2.83", "H -0.31 2.01 4.90", "H 0.21 3.11 2.82", "H -1.01 1.00 2.83"], "nearest_atoms_of_the_slab": ["S 0.00 0.00 0.00", "S 1.58 2.74 0.00", "S 3.17 0.00 0.00", "S -1.59 2.75 0.00", "S 1.58 -2.75 0.00", "S 4.76 2.75 0.00", "S 0.00 5.49 0.01", "S -3.17 0.00 0.01", "S -1.59 -2.75 0.01", "S 3.17 5.49 0.01", "S 6.34 0.00 0.01", "S 4.75 -2.75 0.01"]}}, "orbital_levels_from_the_vacuum_eV": {"about": "A thin slab's edges differ from a thick crystal's, and may be those of either face. An empty level within 1.2 eV of the vacuum is left out.", "r²SCAN+rVV10": {"clean_slab_over_the_whole_zone": {"highest_filled": -6.16, "lowest_empty": -4.4}, "free_adsorbate": {"highest_filled": -6.68}, "clean_slab_on_the_mesh": {"highest_filled": -6.19, "lowest_empty": -4.34}, "with_the_adsorbate_on_the_mesh": {"highest_filled": -6.15, "lowest_empty": -4.32, "shares_of_those_on_the_adsorbate": [0.01, 0.0]}}, "HSE06": {"clean_slab_over_the_whole_zone": {"highest_filled": -6.38, "lowest_empty": -4.23}, "free_adsorbate": {"highest_filled": -7.3}, "clean_slab_on_the_mesh": {"highest_filled": -6.44, "lowest_empty": -4.16}, "with_the_adsorbate_on_the_mesh": {"highest_filled": -6.43, "lowest_empty": -4.16, "shares_of_those_on_the_adsorbate": [0.01, 0.0]}}}, "runs_below": "They are those on the slab with its adsorbate, and any that ran out of memory. The references' had like inputs, and are left out with their warnings. The first steps were stopped after six on purpose, which the DFT code can call a failure.", "run_times": ["relaxations with a learned potential, and not DFT (61 atoms): 5 s on one shared H100.", "search for poses with the learned potential PET-MAD-S 1.6.0 and D3 (61 atoms): 738 s on 16 vCPUs (AMD EPYC).", "r²SCAN+rVV10 first steps from several poses in the DFT code, 3 runs (61 atoms): 310 to 679 s each on 8 vCPUs (AMD EPYC).", "r²SCAN+rVV10 relaxation, 4 runs (61 atoms): 59 to 93 s each on 8 vCPUs (AMD EPYC).", "r²SCAN+rVV10 single point, 2 runs (61 atoms): 585 to 641 s each on 8 vCPUs (AMD EPYC).", "rev-vdW-DF2 and RPBE single points (61 atoms): 47 s on 8 vCPUs (AMD EPYC).", "HSE06 single point (61 atoms): 16 s on one H200.", "ωB97M-V single point (61 atoms): 36 s on one H200."]}